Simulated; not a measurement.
{"formula": "CaY2S4", "space_group": "Pnma", "property": "point defect", "of": {"defect": "interstitial Y"}, "method": {"name": "r²SCAN supercell at one k-point, searched from several starting structures in PBEsol, corrected for its size, and set against HSE06's band edges", "program": "VASP 6.6.1, with our DFT code for the band edges and the permittivity, and pydefect 0.10.1 for the correction"}, "notes": ["Charges from +3 to +1 were calculated, in a supercell of 84 atoms whose images lie 11.7 Å apart. There, at one mean-value k-point, away from Γ, VASP relaxed nine defect structures with PBEsol, and then, with r²SCAN, the best at each charge that the defect held. A relaxation stops, often at its first step in the second functional, once it is predicted to gain under 4 meV more in the first or 8 meV in the second, and that gain is counted. One that runs out of steps may have up to 50 meV left. The size correction (after Kumagai and Oba) uses a static permittivity of 14.3 to 15.5 by axis.", "The remaining notes are on the crystal's structure and ground state.", "The gap in r²SCAN is typically 20 to 30% too narrow, by our tests."], "caution": "Some of these results are doubtful; see the notes after them.", "structure": {"cell": {"a": 12.997, "b": 3.898, "c": 13.133}, "sites": [["Ca", "4c", 0.1298, 0.25, 0.0819], ["Y", "4c", 0.3541, 0.25, 0.2967], ["Y", "4c", 0.3917, 0.25, 0.9168], ["S", "4c", 0.0288, 0.25, 0.8824], ["S", "4c", 0.2442, 0.25, 0.4744], ["S", "4c", 0.2821, 0.25, 0.737], ["S", "4c", 0.4672, 0.25, 0.1173]], "relaxed_in": "r²SCAN", "starting_structure": "a calculated one from the Materials Project"}, "values": {"host_band_gap_eV": 2.47, "stable_charges": null, "transition_levels": [{"charges": "+3/+2", "above_valence_band_eV": null, "below_conduction_band_eV": null}, {"charges": "+2/+1", "above_valence_band_eV": null, "below_conduction_band_eV": null}, {"charges": "+1/0", "above_valence_band_eV": null, "below_conduction_band_eV": null}], "formation_energy_with_fermi_level_at_valence_band_top_eV": {"+3": -2.65, "+2": null, "+1": 1.47, "0": null}, "formation_energy_with_fermi_level_in_mid_gap_eV": null, "growth_for_these_energies": {"favours_the_defect": "most", "chemical_potentials_from_elements_at_0_K_eV": {"Y": -1.96}, "in_equilibrium_with": ["solid CaS from the Materials Project", "solid Y₅S₆ from Alexandria"]}, "opposite_growth": {"chemical_potentials_from_elements_at_0_K_eV": {"Y": -6.02}, "in_equilibrium_with": ["elemental S", "solid CaS from the Materials Project"], "adds_to_formation_energy_eV": 4.07}, "unpaired_electrons": {"+3": 0, "+2": 1, "+1": 2}}, "ground_state": {"method": "r²SCAN", "program": "our DFT code", "energy_above_hull_meV_per_atom": 0, "magnetic_order": "none"}, "notes_on_the_results": {"notes": ["Aligned by the mean electrostatic potential, HSE06's valence-band top lies 0.37 eV below r²SCAN's, and its conduction-band bottom 0.15 eV above r²SCAN's, whose gap is 1.94 eV with the supercell's settings. Unless it is said below, a deep level stays put while those edges move, so its depth changes by that edge's shift.", "The charges' crossing (+3/+1) lies 2.06 eV above the valence-band top. The level (+1/0) isn't given: a further electron may well be held like the one before it, but this method can't show how deeply. It isn't known whether the defect can turn negative.", "At a charge of +3, it has 4 S at 2.49 to 2.53 Å. At a charge of +1, with two unpaired electrons and 33% of the atoms' spin on one Y, it has 4 S at 2.54 Å. At a charge of +2 the defect has the localised electron. 23% of its orbital is on one Y, with 40% in all on three more Y nearby. The first Y's 6 bonds to S, of 2.62 to 2.91 Å, change by between −0.04 and +0.06 Å.", "From its element at 0 K, whatever else that would form, it costs 1.96 eV less.", "The following capture's numbers are only for information, and aren't settled, since the energy of one of its two charges isn't. At a charge of +2 the defect can capture a hole from the valence-band top, which frees 1.83 eV. The atoms then move, by 1.8 amu^½ Å in mass-weighted distance, and give 0.28 eV to phonons, so the emission peaks at 1.55 eV. Of that relaxation, 0.16 eV is the correction for the cell's size, mostly for the ions' polarisation beyond it. The motion and its forces are only those within the cell. By the forces that set off that motion, the phonons' mean energy is 33 meV, and so the Huang–Rhys factor is 8.4. That makes the band 0.23 eV wide at half its height in the cold, and 0.30 eV at 300 K. The two states' parabolas cross 2.1 eV up, which is the classical barrier to capture without light. Any error in HSE06's gap passes into these energies.", "At a charge of +2 the electron is loosely trapped. In our tests such ones came out up to 1.1 eV deeper than in HSE06, so that charge's energy and levels aren't settled. That charge may be the lowest in mid-gap, so the energy there isn't settled.", "These numbers aren't settled, and are only for information. The charges that came out stable are +3, +2, +1 and 0. With the Fermi level at the valence-band top, the formation energy came out at −0.82 eV at a charge of +2 and 3.90 eV or less at 0. A bound isn't a run's energy, but that of the next charge with a weakly bound carrier added. A localised carrier's energy is from an orbital of the distorted cell without it, and moves with its band edge from r²SCAN to HSE06. Counted from the valence-band top, the runs put the level (+3/+2) at 1.83 eV and the level (+2/+1) at 2.29 eV. In mid-gap the formation energy came out at 1.05 eV.", "With the Fermi level less than 0.88 eV above the valence-band top its energy is below zero, so it would form until it had pushed the Fermi level back.", "Each charge's spin was chosen at a k-point that splits degenerate levels, and in PBEsol unless another came close there, so a higher one may be the true one. Only its likeliest places were calculated, so a lower one may have been missed. Only the nearest neighbours are listed, so longer bonds may be left out. Where Y has a partly filled d shell, its levels are less sure, since r²SCAN misplaces such a shell. HSE06 often makes so wide a gap too narrow, by a few tenths of an eV or, in the widest, by over 2 eV, so levels may lie further from one edge or both than is given, and one just inside the true gap may be missed. The edges' error also passes into the formation energies of charged states, and of those with a shallow or localised carrier.", "The remaining notes are on the crystal's structure and ground state.", "Learned potentials relaxed some other structures of this formula and put them higher, and DFT didn't calculate them, so one may still be lower."], "on_the_method": {"known_error": "This sort of defect wasn't checked systematically, but donors' levels deeper than 0.1 eV were 0.4 eV from measured ones on average, and anion vacancies' 0.6 eV; formation energies were 0.5 eV off for Schottky and Frenkel pairs, nearly all in halides, and a like calculation of neutral oxygen vacancies was 0.8 eV off."}}, "run_times": {"this_property": ["Our DFT code, r²SCAN single point (28 atoms, 20 k-points): 20 s on 4 vCPUs (AMD EPYC).", "Our DFT code, HSE06 single point (28 atoms, 24 k-points): 3.9 min on 32 vCPUs (AMD EPYC).", "Our DFT code, r²SCAN single point with band energies (28 atoms, 32 k-points, bands at 4 k-points): 10 s on 16 vCPUs (AMD EPYC).", "Our DFT code, r²SCAN DFPT Γ-point phonons, permittivity and Born charges with their ground state (28 atoms, 24 k-points, further k-points of its own for the field's response): 3.6 min on 16 vCPUs (AMD EPYC).", "pydefect, finite-size charge corrections, 18 runs: 2 to 4 s each on 4 vCPUs (AMD EPYC), summing to 46 s.", "Its runs, timed or not, include those on the perfect crystal, and any on an element, but not those behind its hull of competing phases."]}}